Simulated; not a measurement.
{"material": "AlN with Ca on 8.33% of the cation sites and Hf on 8.33% of the cation sites, as a (0001) film at -3% biaxial strain", "series": ["AlN with 4 X on cation sites and 4 Hf on cation sites, in a cell of 48 formula units, as a film at -3% strain: the element X changes", "AlN with 4 Ca on cation sites and 4 X on cation sites, in a cell of 48 formula units, as a film at -3% strain: the element X changes", "AlN with 4 Ca on cation sites and 4 Hf on cation sites, in a cell of 48 formula units, as a film: the strain changes", "AlN with n Ca on cation sites and n Hf on cation sites, in a cell of 48 formula units, as a film at -3% strain: the number n changes"], "method": "Plane-wave PAW DFT in our DFT code, with static nuclei, in a neutral periodic cell of 48 formula units, Al40Ca4Hf4N48. Structures were searched with the learned potential PET-MAD, which also proposed the steps, and relaxed on r²SCAN+rVV10's forces at the k-point (¼, ¼, ¼). Values in r²SCAN, PBEsol and LDA are each relaxed again in that functional, on its own lattice, and HSE06's are single points on the r²SCAN+rVV10 structures. Energies, gaps and charges are taken on four k-points that include Γ, after a search for lower electronic states, which also tries spin in the main method, and in the others if the gap is narrow. A gap is between the last filled and the first empty level there, a defect's included. The smooth cutoff is centred at 570 eV, or 510 eV in HSE06. The film is a bulk cell with no surfaces, whose plane is held at this strain from the same composition's stress-free wurtzite phase (positive is tensile). Its height is free. The cations are in one fixed quasi-random arrangement. Coordinations are Hoppe's effective ones, with their weighted bond lengths. The layered structure is the wurtzite's own cell, relaxed with each column's mean buckling held at zero, so it needn't be a minimum. Two cells' levels are lined up by the mean electrostatic potential at their N atoms. There is no vibrational, surface or interface energy.", "known_errors": ["The checks against measurements give mean differences, for r²SCAN+rVV10 unless another method is named. Our marks were set beforehand. A value's is in brackets, and changes between compositions or stresses have to be within 50% of their size, with 80% going the right way.", "The lattice constant a, against AlScN and GaScN films: 0.8% off on 13 values (mark 1%); the changes are 31% off; 9 of 9 go the right way. This met our marks.", "The ratio c/a, against AlScN, AlBN, GaScN and ZnMgO films: 0.9% off on 20 values (mark 1.5%); the changes are 33% off; 12 of 12 go the right way. This met our marks.", "The HSE06 gap, against AlScN, AlBN, AlYN and ZnMgO films: 12% off on 13 values (mark 10%); the changes are 39% off; 7 of 8 go the right way. This missed our marks.", "The dopant's share past which rock salt is lower than wurtzite, against where it first appears in films: 33% off on 4 values (mark 25%). This missed our marks. It's 49% against 35 to 40% in AlScN, 37% against 58% in ZnMgO, and 19% against 30% in AlCrN.", "Other dopants weren't checked, nor the effects of vacancies or strain.", "VASP's r²SCAN+rVV10 differs by 1% on 7 energies (of 339 meV per formula unit on average).", "In undoped crystals, on 33 energies (of 350 meV per formula unit on average), the differences from the RPA are 3% for r²SCAN+rVV10, 5% for r²SCAN, 9% for PBEsol, 6% for LDA and 4% for HSE06.", "A doped cell's stress-free phases are searched twice, the second time harder. So a lower form may remain.", "Another quasi-random arrangement of the dopants changed 36 energies between phases by 5% on average, and 27 meV per formula unit at most."], "energy_over_the_wurtzite_phase_meV_per_formula_unit": {"layered hexagonal (held flat)": {"r²SCAN+rVV10": 591.1, "r²SCAN": 585.9, "PBEsol": 551.7, "LDA": 566.3, "HSE06": 584.4, "methods_agree_on_the_sign": "yes"}}, "lowest_of_these": {"r²SCAN+rVV10": "wurtzite", "r²SCAN": "wurtzite", "PBEsol": "wurtzite", "LDA": "wurtzite", "HSE06": "wurtzite"}, "changes": {"from": "AlN with Ca on 8.33% of the cation sites and Hf on 8.33% of the cation sites, as a (0001) film at 0% biaxial strain", "the layered hexagonal (held flat) phase's energy over the wurtzite phase's, in meV per formula unit": {"r²SCAN+rVV10": 226.7, "r²SCAN": 216.2, "PBEsol": 229.7, "LDA": 240.8, "HSE06": 221.4, "methods_agree_on_the_sign": "yes"}, "the wurtzite phase's gap, in eV": {"r²SCAN+rVV10": -0.08, "r²SCAN": -0.08, "PBEsol": -0.09, "LDA": -0.08, "HSE06": -0.08, "methods_agree_on_the_sign": "yes"}, "the wurtzite phase's last filled and first empty levels, in eV": {"HSE06": [-0.07, -0.15]}}, "phases": {"wurtzite": {"search": "PET-MAD relaxed 17 starts, of which 17 kept this phase, and r²SCAN+rVV10 refined 1.", "r²SCAN+rVV10": {"a_A": 3.107, "c_A": 5.159, "c_over_a": 1.661, "mean_u": 0.3762, "least_and_most_buckling_of_a_column_A": [0.32, 0.75], "volume_per_cation_site_A3": 21.56, "by_element": {"Al": {"coordination": 3.9, "bond_A": 1.876, "bader_charge_e": 2.5}, "Ca": {"coordination": 4.0, "bond_A": 2.22, "bader_charge_e": 1.42}, "Hf": {"coordination": 4.1, "bond_A": 2.03, "bader_charge_e": 2.31}, "N": {"coordination": 3.7, "bond_A": 1.892, "bader_charge_e": -2.39}}, "mean_stress_in_the_plane_GPa": -12.5}, "r²SCAN": {"a_A": 3.111, "c_A": 5.166}, "PBEsol": {"a_A": 3.114, "c_A": 5.167}, "LDA": {"a_A": 3.09, "c_A": 5.125}, "gap_eV": {"r²SCAN+rVV10": 2.81, "r²SCAN": 2.83, "PBEsol": 2.39, "LDA": 2.38, "HSE06": 3.62}}, "layered hexagonal (held flat)": {"r²SCAN+rVV10": {"a_A": 3.107, "c_A": 4.943, "c_over_a": 1.591, "mean_u": 0.5, "least_and_most_buckling_of_a_column_A": [0.0, 0.0], "volume_per_cation_site_A3": 20.66, "by_element": {"Al": {"coordination": 3.3, "bond_A": 1.788, "bader_charge_e": 2.5}, "Ca": {"coordination": 4.0, "bond_A": 2.154, "bader_charge_e": 1.37}, "Hf": {"coordination": 4.0, "bond_A": 2.004, "bader_charge_e": 2.35}, "N": {"coordination": 3.1, "bond_A": 1.806, "bader_charge_e": -2.4}}, "mean_stress_in_the_plane_GPa": -39.4}, "r²SCAN": {"a_A": 3.111, "c_A": 5.016}, "PBEsol": {"a_A": 3.114, "c_A": 4.794}, "LDA": {"a_A": 3.09, "c_A": 4.714}, "gap_eV": {"r²SCAN+rVV10": 2.9, "r²SCAN": 2.95, "PBEsol": 2.16, "LDA": 2.02, "HSE06": 3.63}, "last_filled_and_first_empty_levels'_shifts_from_the_wurtzite_phase_eV": {"HSE06": [0.4, 0.42]}}}, "r²SCAN+rVV10_structure_of_the_wurtzite_phase": {"cell_A": [[9.321, 0.0, 0.0], [0.0, 10.762, 0.0], [0.0, 0.0, 10.319]], "fractional_positions": {"Al": "0.0000 0.9996 0.9969; 0.1641 0.2470 0.9946; 0.0006 0.1623 0.2470; 0.1614 0.4059 0.2498; 0.9979 0.9984 0.4998; 0.1592 0.2508 0.4981; 0.9969 0.1648 0.7473; 0.1625 0.4091 0.7471; 0.0070 0.5024 0.9924; 0.1570 0.7558 0.0048; 0.0007 0.6720 0.2547; 0.1612 0.9267 0.2496; 0.9948 0.5022 0.5098; 0.1581 0.7571 0.5002; 0.9987 0.6682 0.7478; 0.1579 0.9172 0.7532; 0.3305 0.9974 0.9927; 0.5006 0.2530 0.0037; 0.3311 0.1720 0.2427; 0.5059 0.4035 0.2464; 0.5040 0.2471 0.4928; 0.3311 0.1579 0.7517; 0.3278 0.4909 0.0172; 0.5009 0.7506 0.0000; 0.5031 0.9294 0.2566; 0.5054 0.7547 0.5072; 0.4990 0.9146 0.7510; 0.8315 0.2533 0.9882; 0.6690 0.1603 0.2559; 0.6714 0.9963 0.5015; 0.8343 0.2458 0.5045; 0.6646 0.1639 0.7398; 0.8366 0.4173 0.7518; 0.6671 0.5022 0.9970; 0.8407 0.7508 0.9910; 0.8394 0.9226 0.2562; 0.6750 0.4998 0.5118; 0.8378 0.7521 0.5091; 0.6728 0.6705 0.7480; 0.8387 0.9153 0.7472", "Ca": "0.3341 0.0126 0.5031; 0.5021 0.3997 0.7590; 0.3289 0.6670 0.7686; 0.6666 0.0061 0.9941", "Hf": "0.3278 0.6724 0.2293; 0.3312 0.4916 0.4821; 0.8415 0.4133 0.2507; 0.6719 0.6765 0.2557", "N": "0.9976 0.0035 0.1829; 0.1596 0.2480 0.1792; 0.9970 0.1648 0.4338; 0.1383 0.4125 0.4296; 0.9982 0.0040 0.6840; 0.1635 0.2439 0.6860; 0.9971 0.1666 0.9336; 0.1692 0.4141 0.9364; 0.0144 0.5090 0.1804; 0.1480 0.7639 0.1876; 0.9956 0.6624 0.4377; 0.1453 0.9112 0.4258; 0.0014 0.4992 0.6930; 0.1442 0.7612 0.6785; 0.0051 0.6645 0.9344; 0.1630 0.9162 0.9417; 0.3327 0.0033 0.1892; 0.5073 0.2412 0.1873; 0.3289 0.2066 0.4181; 0.5264 0.4133 0.4316; 0.3267 0.9928 0.7163; 0.4932 0.2155 0.6664; 0.3347 0.1694 0.9406; 0.4964 0.4224 0.9755; 0.3322 0.4817 0.2091; 0.5061 0.7689 0.1829; 0.3333 0.6792 0.4357; 0.5208 0.9071 0.4326; 0.3129 0.4855 0.6683; 0.5191 0.7562 0.6831; 0.3270 0.6613 0.9994; 0.4783 0.9010 0.9303; 0.6731 0.9993 0.2099; 0.8326 0.2402 0.1791; 0.6723 0.1648 0.4390; 0.8351 0.4142 0.4481; 0.6713 0.9966 0.6912; 0.8339 0.2518 0.6868; 0.6616 0.2000 0.9169; 0.8379 0.4224 0.9426; 0.6638 0.5003 0.1854; 0.8460 0.7577 0.1818; 0.6722 0.6641 0.4507; 0.8360 0.9130 0.4416; 0.6868 0.5090 0.6888; 0.8366 0.7504 0.6898; 0.6680 0.6679 0.9412; 0.8565 0.9062 0.9258"}}, "run_times": ["one phase's search with PET-MAD, and its r²SCAN+rVV10 relaxations in our DFT code, 2 runs (96 atoms): 186 to 216 s each on 8 vCPUs (AMD EPYC).", "one phase's r²SCAN+rVV10 relaxations in our DFT code as a clamped film, with starts and steps from PET-MAD (96 atoms): 187 s on 8 vCPUs (Intel Xeon).", "one route's r²SCAN+rVV10 relaxations and elastic bands in our DFT code, with starts and steps from PET-MAD (96 atoms): 1,015 s on 8 vCPUs (AMD EPYC 9755).", "r²SCAN+rVV10 single points in our DFT code, with a search for lower electronic states and Bader charges (96 atoms): 555 s on 8 vCPUs (AMD EPYC 9755).", "the phases, bands and saddle relaxed again in r²SCAN, in our DFT code, with steps from PET-MAD (96 atoms): 668 s on 8 vCPUs (AMD EPYC 9755).", "r²SCAN single points in our DFT code, with a search for lower electronic states (96 atoms): 182 s on 8 vCPUs (AMD EPYC 9755).", "the phases, bands and saddle relaxed again in PBEsol, in our DFT code, with steps from PET-MAD (96 atoms): 690 s on 8 vCPUs (Intel Xeon 6975P-C).", "PBEsol single points in our DFT code, with a search for lower electronic states (96 atoms): 71 s on 8 vCPUs (Intel Xeon 6975P-C).", "the phases, bands and saddle relaxed again in LDA, in our DFT code, with steps from PET-MAD (96 atoms): 676 s on 8 vCPUs (AMD EPYC 9755).", "LDA single points in our DFT code, with a search for lower electronic states (96 atoms): 40 s on 8 vCPUs (AMD EPYC 9755).", "HSE06 single points in our DFT code, with a search for lower electronic states (96 atoms): 26 s on one H100."]}